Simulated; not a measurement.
{"formula": "BaSbO2Cl", "space_group": "Cmcm", "property": "point defect", "of": {"defect": "Cl on O's site"}, "method": {"name": "r²SCAN supercell at one k-point, searched from several starting structures in PBEsol, relaxed in VASP, given its energies by single points in our DFT code, corrected for its size, and set against HSE06's band edges", "program": "VASP 6.6.1 for the supercells' structures, with our DFT code for their energies, our DFT code for the band edges and the permittivity, and pydefect 0.10.1 for the correction", "known_error": "This sort of defect wasn't checked systematically, but donors' levels deeper than 0.1 eV were 0.4 eV from measured ones on average, and anion vacancies' 0.6 eV; formation energies were 0.5 eV off for Schottky and Frenkel pairs, nearly all in halides, and a like calculation of neutral oxygen vacancies was 0.8 eV off. All those tests but the oxygen vacancies' had VASP's energies for the supercells, and not our DFT code's. The cells weren't relaxed again in our DFT code, which would usually change the energies only slightly. A capture's relaxation and emission peak are more sensitive to that."}, "notes": ["Charges from +1 to −1 were calculated, in a supercell of 60 atoms whose images lie 11.1 Å apart. There, at one mean-value k-point, away from Γ, VASP relaxed eleven defect structures with PBEsol, and then, with r²SCAN, the best at each charge that the defect held. A relaxation stops, often at its first step in the second functional, once it is predicted to gain under 4 meV more in the first or 8 meV in the second, and that gain is counted. One that runs out of steps may have up to 50 meV left. The size correction (after Kumagai and Oba) uses a static permittivity of 9.1 to 12.3 by axis.", "The remaining notes are on the crystal's structure and ground state.", "The gap in r²SCAN is typically 20 to 30% too narrow, by our tests."], "caution": "Some of these results are doubtful; see the notes after them.", "values": {"host_band_gap_eV": 3.98, "stable_charges": [1, 0, -1], "transition_levels": [{"charges": "+1/0", "above_valence_band_eV": 3.01, "below_conduction_band_eV": 0.97}, {"charges": "0/-1", "above_valence_band_eV": 3.06, "below_conduction_band_eV": 0.92}], "formation_energy_with_fermi_level_at_valence_band_top_eV": {"+1": 0.24, "0": 3.25, "-1": 6.3}, "formation_energy_with_fermi_level_in_mid_gap_eV": 2.23, "growth_for_these_energies": {"favours_the_defect": "most", "chemical_potentials_from_elements_at_0_K_eV": {"Cl": -1.9, "O": -2.34}, "in_equilibrium_with": ["elemental Sb", "solid BaCl₂ from the Materials Project", "solid Sb₂O₃ from the Materials Project"]}, "opposite_growth": {"chemical_potentials_from_elements_at_0_K_eV": {"Cl": -2.52, "O": -2.25}, "in_equilibrium_with": ["solid BaSb₂O₆ from the Materials Project", "solid Ba₃SbO₃Cl₃ (structure by analogy)", "solid Ba₂Sb₂O₅ from the Materials Project"], "adds_to_formation_energy_eV": 0.71}, "unpaired_electrons": {"+1": 0, "0": 1, "-1": 0}, "capture_of_a_carrier": {"charge_before": 0, "captures": "hole", "zero_phonon_line_eV": 3.01, "relaxation_energy_eV": 1.71, "mean_phonon_energy_meV": 34, "huang_rhys_factor": null, "classical_barrier_to_nonradiative_capture_eV": 0.25, "emission_peak_if_radiative_eV": 1.3, "emission_width_at_300_K_eV": 0.75}}, "structure": {"cell": {"a": 5.88, "b": 12.924, "c": 5.544}, "sites": [["Ba", "4c", 0, 0.1278, 0.25], ["Sb", "4c", 0, 0.4311, 0.25], ["O", "8e", 0.2837, 0, 0], ["Cl", "4c", 0, 0.7518, 0.25]], "relaxed_in": "r²SCAN", "starting_structure": "a measured one from the Crystallography Open Database"}, "ground_state": {"method": "r²SCAN", "program": "our DFT code", "energy_above_hull_meV_per_atom": 0, "magnetic_order": "none"}, "notes_on_the_results": {"notes": ["Aligned by the mean electrostatic potential, HSE06's valence-band top lies 0.44 eV below r²SCAN's, and its conduction-band bottom 0.23 eV above r²SCAN's, whose gap is 3.31 eV with the supercell's settings. These values leave out spin–orbit coupling, which narrows the ground state's gap by 0.02 eV. Unless it is said below, a deep level stays put while those edges move, so its depth changes by that edge's shift.", "The formation energies and levels are from single points in our DFT code with r²SCAN, at the same k-point, on the structures that VASP relaxed: the perfect cell's and the defect's at charges of +1, 0 and −1. The elements' energies are our DFT code's too, as the chemical potentials are. The structures, the spins, the orbitals that decide which states count and the relaxation that follows a capture are VASP's. So are r²SCAN's own gap and band edges above, and the energy by which the perfect crystal traps a carrier, which therefore compares only roughly with the energies here.", "At a charge of +1, it has 2 Sb at 2.64 Å, 4 O at 2.84 to 2.97 Å and 2 Ba at 2.87 Å, where O had 2 Sb at 2.08 Å, 3 O at 2.54 to 2.77 Å and 2 Ba at 2.73 Å, and lies 0.4 Å off the site. At a charge of 0, with one unpaired electron and 58% of the atoms' spin on one Sb, it has 2 Sb at 2.59 to 3.39 Å, 2 O at 2.67 to 2.98 Å, 3 Ba at 2.82 to 3.50 Å and 1 Cl at 3.05 Å, where O had 2 Sb at 2.08 Å, 2 Ba at 2.73 Å and 1 O at 2.77 Å, and lies 1.4 Å off the site. At a charge of −1, it has 1 Sb at 2.54 Å, 2 O at 2.71 to 3.04 Å and 2 Ba at 2.81 to 2.98 Å, where O had 2 Sb at 2.08 Å, 2 Ba at 2.73 Å and 1 O at 2.77 Å (of which 1 Sb is now 3.49 Å away), and lies 1.2 Å off the site.", "At a charge of 0 the defect can capture a hole from the valence-band top, which frees 3.01 eV. The atoms then move, by 12.1 amu^½ Å in mass-weighted distance, and give 1.71 eV to phonons, so the emission peaks at 1.30 eV. Of that relaxation, 0.35 eV is the correction for the cell's size, mostly for the ions' polarisation beyond it. The motion and its forces are only those within the cell. By the forces that set off that motion, the phonons' mean energy is 34 meV, and so the Huang–Rhys factor is 50. That makes the band 0.57 eV wide at half its height in the cold, and 0.75 eV at 300 K. The two states' parabolas cross 0.25 eV up, which is the classical barrier to capture without light. Any error in HSE06's gap passes into these energies. Stiff modes rule the phonons' mean energy, and far softer ones the atoms' motion, so that Huang–Rhys factor can't be trusted. The hole is taken from its band's edge, though by this method it first traps itself in this crystal, by 0.46 eV, which would lower the zero-phonon line by as much. In our tests in GaN, this method's emission peaks were 0.15 to 0.9 eV too low.", "Cl₂ and O₂ are taken as no richer than at 1000 K and 1 bar, and all else is at 0 K. The supercell's shape and volume were held, and the strain around this Cl reaches its images, so the formation energies may be too high or too low.", "The charge 0 is stable by only 0.02 eV, which is within this method's error, so it may not be stable at all. Only the nearest neighbours are listed, so longer bonds may be left out. HSE06 often makes so wide a gap too narrow, by a few tenths of an eV or, in the widest, by over 2 eV, so levels may lie further from one edge or both than is given, and one just inside the true gap may be missed. The edges' error also passes into the formation energies of charged states, and of those with a shallow or localised carrier."]}, "run_times": {"this_property": ["Our DFT code, r²SCAN single point (10 atoms, 48 k-points): 7 s on 4 vCPUs (AMD EPYC).", "Our DFT code, HSE06 single point with band energies (10 atoms, 36 k-points, bands at 3 k-points): 43 s on 16 vCPUs (AMD EPYC).", "Our DFT code, r²SCAN single point with band energies (10 atoms, 90 k-points, bands at 4 k-points): 10 s on 4 vCPUs (AMD EPYC).", "Our DFT code, r²SCAN DFPT Γ-point phonons, permittivity and Born charges with their ground state (10 atoms, 48 k-points, further k-points of its own for the field's response): 26 s on 16 vCPUs (AMD EPYC).", "pydefect, finite-size charge corrections, 12 runs: 2 to 3 s each on 4 vCPUs, summing to 32 s.", "Our DFT code, r²SCAN single point, 4 runs (60 atoms, 1 k-point): from 33 s (charged cell) to 65 s (spin-polarised) on 4 vCPUs (Intel Xeon), summing to 3.3 min.", "Its runs, timed or not, include those on the perfect crystal, and any on an element, but not those behind its hull of competing phases."]}}